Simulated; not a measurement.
{"formula": "Sc3GaS6", "space_group": "Cmc2_1", "property": "Bader charges", "method": {"name": "r²SCAN, with Bader's analysis of the density", "program": "our DFT code", "known_error": "In our tests on over 100 crystals, our DFT code's and VASP's mean charges of an element differed by 0.01 e in the median, and by about 0.3 e at most, in perchlorates, where our DFT code's match a calculation with all the electrons."}, "notes": ["Sites are numbered by element in the order of the structure's list, and are given only where an element's atoms differ by 0.05 e or more.", "A Bader charge is not an oxidation state: in a salt it's usually smaller, and in an alloy it also counts how the atoms share the space.", "Our own script averages the atoms' charges, and gives any maximum of the density on a bond between two like atoms of a non-metal or metalloid to those atoms.", "The remaining notes are on the crystal's structure and ground state.", "The gap in r²SCAN is typically 20 to 30% too narrow, by our tests."], "values": {"mean_charges_e": {"Sc": 1.88, "Ga": 1.31, "S": -1.16}, "charges_of_unlike_sites_e": {"S1": -1.09, "S2": -1.18, "S3": -1.22, "S4": -1.12}, "mean_basin_volumes_Å3": {"Sc": 10.5, "Ga": 12.4, "S": 25.9}}, "structure": {"cell": {"a": 10.172, "b": 12.707, "c": 6.168}, "sites": [["Sc", "4a", 0, 0.0947, 0], ["Sc", "8b", 0.185, 0.4024, 0.0979], ["Ga", "4a", 0, 0.2957, 0.6268], ["S", "4a", 0, 0.2833, 0.2634], ["S", "4a", 0, 0.4599, 0.7831], ["S", "8b", 0.1636, 0.0345, 0.2971], ["S", "8b", 0.1691, 0.2259, 0.819]], "relaxed_in": "r²SCAN", "starting_structure": "a calculated one from the Alexandria database"}, "ground_state": {"method": "r²SCAN", "program": "our DFT code", "energy_above_hull_meV_per_atom": 75, "magnetic_order": "none"}, "run_times": {"this_property": ["Our DFT code, r²SCAN single point with Bader charges (20 atoms, 90 k-points): 43 s on 4 vCPUs (AMD EPYC)."]}}